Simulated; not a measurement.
{"formula": "Ca2V2O7", "space_group": "P-1", "property": "a calculation that gave no result", "of": {"calculation": "a search for hops in a learned potential", "settings": {"ion": "O", "by": "vacancy"}}, "method": {"name": "a search for hops in a learned potential, for the crystal as relaxed in r²SCAN", "program": "UPET 0.3.1, and the DFT code"}, "notes": ["The remaining notes are on the crystal's structure and ground state.", "In our tests on thirteen oxides of pentavalent V, the gap in r²SCAN was from 13% narrower than the measured one to 30% wider, and more often wider."], "structure": {"cell": {"a": 6.662, "b": 6.943, "c": 7.023, "alpha": 85.81, "beta": 63.82, "gamma": 82.68}, "sites": [["Ca", "2i", 0.2361, 0.4482, 0.2375], ["Ca", "2i", 0.244, 0.841, 0.8292], ["V", "2i", 0.2246, 0.9493, 0.3447], ["V", "2i", 0.3021, 0.3334, 0.7338], ["O", "2i", 0.0384, 0.9044, 0.6299], ["O", "2i", 0.1403, 0.1807, 0.9213], ["O", "2i", 0.1555, 0.4464, 0.6037], ["O", "2i", 0.2546, 0.7862, 0.1711], ["O", "2i", 0.3643, 0.5061, 0.8604], ["O", "2i", 0.3885, 0.1295, 0.238], ["O", "2i", 0.4524, 0.8, 0.4364]], "relaxed_in": "r²SCAN", "starting_structure": "a calculated one from the Materials Project"}, "ground_state": {"method": "r²SCAN", "program": "dft", "energy_above_hull_meV_per_atom": 0, "magnetic_order": "none"}, "notes_on_the_results": {"notes": ["No barrier is given for O by vacancies, since the search in the learned potential failed to reach the saddle of a hop that may decide the barrier, and a second search, in PET-OMat, gave no sound path either. So DFT had no sound path to calculate. The search ran in the learned potential PET-MAD, in a supercell of 88 atoms that repeats every 10.2 Å, with the crystal's lattice held. The vacancy and its saddles were then relaxed again in a cell of 264 atoms (13.3 Å), whose energies are given. The potential has no notion of charge. The vacancy is split, with one O between two empty sites, O1 and O1, that lie 2.38 Å apart (that O has 2 V at 1.76 Å). It is 0.63 eV higher when split, with one O between two empty sites, O2 and O7, that lie 5.30 Å apart (that O has 2 V at 1.83 Å and 1 Ca at 2.62 Å, and 1 atom of V has moved 1.0 Å); 0.63 eV higher when spread out, with 3 O atoms off their sites in place of 4, whose sites span 7.98 Å; 0.63 eV higher when spread out, with 3 O atoms off their sites in place of 4, whose sites span 8.32 Å; and 0.63 eV higher at O6. A plain vacancy at O1 or O4 or O7 isn't stable. Energies are counted from the vacancy's lowest form. The vacancy's lowest hops are one from the split form on O1/O1 to O6, in which 2 atoms move together, by 2.61 and 1.24 Å, with its saddle at 0.67 eV; one from the split form on O1/O1 to the spread-out form on O4/O5/O7, in which 4 atoms move together, by 2.71, 1.24, 1.12 and 0.80 Å, at 0.83 eV (0.67 in the smaller cell); one from the split form on O2/O7 to the spread-out form on O2/O2/O5/O7, in which 5 atoms move together, by 2.77, 1.90, 1.29, 1.23 and 0.93 Å, at 0.90 eV; one from the split form on O1/O1 to the spread-out form on O2/O2/O5/O7, in which 5 atoms move together, by 2.51, 1.56, 1.29, 1.23 and 1.14 Å, at 1.06 eV; one from the split form on O2/O7 to the spread-out form on O2/O2/O3/O7, in which 5 atoms move together, by 2.76, 1.87, 1.44, 1.13 and 0.93 Å, at 1.21 eV. Of 80 candidate hops, 30 were followed to a saddle. As the potential relaxes them, without DFT, the hops that it followed to a saddle cross the crystal along [1 −1 0] at 1.57 eV, which fails a check and may be far off. That figure doesn't count as a value. Halfway along, and roughly relaxed by the potential in the smaller cell, one hop whose saddle wasn't reached lies at 1.72 eV. The search broke down there, so that is no result. Its band had its highest image at 2.97 eV when given up, which is no result either. The search was then repeated with PET-OMat as the potential. As the potential relaxes them, without DFT, the hops that it followed to a saddle cross the crystal along [0 1 −1] at 1.42 eV, which fails a check and may be far off. That figure doesn't count as a value. Halfway along, and roughly relaxed by the potential in the smaller cell, one hop whose saddle wasn't reached lies at 0.89 eV. The search broke down there, so that is no result. Its band had its highest image at 7.07 eV when given up, which is no result either. Every barrier, place, length and energy here, but the perfect crystal's, comes from structures that the learned potential relaxed and DFT didn't. Fixed settings of the search for hops, unless a run says otherwise: BFGS relaxes the defect's forms to 0.015 eV/Å or for 150 steps, whichever comes first. Each hop is first relaxed halfway along, in up to 5 of the roomiest ways past the atoms in between. Only hops that may bear on a barrier, and a few more, get a band, by one of those ways. Another way gets one only if its middle lies below that band's top, so a lower way can be missed. A band starts with 5 to 9 images between its ends, and has springs of 1 eV/Å² and the improved tangent. FIRE moves it to 0.3 eV/Å or for 25 steps, and then, with its top image climbing and looser limits for the others, to 0.04 eV/Å or for 80 steps. A band that passes a resting place is split there. A top image that hasn't settled is then moved on its own, by BFGS. A hop is given up if its ends relax to other places, if over 0.12 eV/Å is left on its top image, or if an atom jumps over 2.2 Å between images. In a larger cell BFGS relaxes each form and saddle to 0.01 eV/Å or for 110 steps, with a saddle kept from moving along its band. Any band still running 120 minutes into the search is stopped, and so is any relaxation at 180 minutes. Within one search, any second potential only recalculates the energies, with no atom moved, and its figures aren't given here."]}, "run_times": {"this_calculation": ["The learned potential PET-MAD, relaxations and nudged elastic bands for a vacancy's hops, then single points of the smaller cell in PET-OMat (87 atoms, at least 30 paths, minima and saddles relaxed again with 263 atoms): 2.1 h on 16 vCPUs (AMD EPYC).", "The learned potential PET-OMat, relaxations and nudged elastic bands for a vacancy's hops, then single points of the smaller cell in PET-MAD (87 atoms, at least 38 paths, minima and saddles relaxed again with 263 atoms): 2.1 h on 16 vCPUs (AMD EPYC).", "Together these used 67 vCPU-hours."]}}